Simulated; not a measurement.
{"formula": "SrS2O6", "space_group": "R3", "property": "Pockels effect", "method": {"name": "r²SCAN perturbation theory for χ⁽²⁾, the Raman tensors and the Born charges, and r²SCAN+rVV10 finite displacements for the vibrations at Γ, in a clamped cell at 0 K and at low optical frequency", "program": "The DFT code, with our own scripts for combining those by Veithen, Gonze and Ghosez's formula", "known_error": "In our tests on ten bulk crystals with gaps over 1.5 eV in r²SCAN, a main entry was typically 16% from the measured one and 0.6 to 1.3 times it, but three or four times off against films of AlN and GaN, and other entries were rougher."}, "notes": ["r is in Voigt's notation, with x along a and z along c. Symmetry gives the entries that aren't listed, and all change sign in the inverted crystal.", "Each largest value is over all polarisations of the light and directions of the field. The field's sense, which isn't given, is the one that makes r positive, and its parts' signs follow that.", "A field E changes the refractive index n by −n³rE/2.", "The remaining notes are on the crystal's structure and ground state.", "The gap in r²SCAN+rVV10 is typically 20 to 30% too narrow, by our tests."], "structure": {"cell": {"a": 5.883, "c": 16.484}, "sites": [["Sr", "3a", 0, 0, 0], ["S", "3a", 0, 0, 0.2676], ["S", "3a", 0, 0, 0.3981], ["O", "9b", 0.1297, 0.4009, 0.0859], ["O", "9b", 0.1393, 0.7419, 0.9128]], "relaxed_in": "r²SCAN+rVV10", "starting_structure": "a calculated one from the Alexandria database"}, "values": {"largest_r_pm_per_V": 2.51, "largest_n3r_pm_per_V": 8.11, "largest_n3r_over_the_permittivity_along_the_field_pm_per_V": 2.11, "of_the_largest_r": {"light_polarised": "at θ = 87° from z and φ = 44° from x", "field": "at θ = 85° from z and φ = 2° from x", "electrons_part_pm_per_V": 0.75, "ions_part_pm_per_V": 1.75, "clamped_permittivity_along_the_field": 3.85, "vibrations_that_give_most": [{"frequency_cm-1": 175, "part_pm_per_V": 0.82, "kinetic_energy": "54% on Sr, 31% on O and 15% on S"}, {"frequency_cm-1": 1229, "part_pm_per_V": 0.35, "kinetic_energy": "56% on O and 44% on S"}, {"frequency_cm-1": 250, "part_pm_per_V": 0.29, "kinetic_energy": "95% on O"}]}, "r_pm_per_V": {"r22": -2.49, "r33": -0.4, "r13": 0.21, "r51": 0.1, "r41": 0.09, "r11": -0.04}, "electrons_parts_pm_per_V": {"r22": -0.76, "r33": -0.26, "r13": 0.01, "r51": 0.01, "r41": 0.0, "r11": -0.03}, "ions_parts_pm_per_V": {"r22": -1.74, "r33": -0.14, "r13": 0.2, "r51": 0.09, "r41": 0.09, "r11": -0.01}, "refractive_indices_for_light_polarised": {"across c": 1.479, "along c": 1.464}}, "ground_state": {"method": "r²SCAN+rVV10", "program": "dft", "energy_above_hull_meV_per_atom": 138, "magnetic_order": "none"}, "notes_on_the_results": {"notes": ["The electrons' response keeps r²SCAN's own gap, which is about 6.1 eV on its k-mesh, though a mesh can miss the band edges. The cell is clamped, as above its acoustic resonances, so the part that a piezoelectric strain adds is left out.", "The product n³r is largest for about the same light and field as r.", "The ratio of n³r to the clamped permittivity along the field is largest for about the same light and field as r."]}, "run_times": {"this_property": ["r²SCAN DFPT Raman tensors and χ⁽²⁾ with their ground state (9 atoms, 3×3×3 k-mesh, further k-points of its own for the field's response): 23 s on 16 vCPUs (Intel Xeon).", "r²SCAN+rVV10 finite-difference Γ-point phonons with their ground state (9 atoms, 4×4×4 k-mesh): 30 s on 16 vCPUs (Intel Xeon).", "r²SCAN DFPT permittivity and Born charges with their ground state (9 atoms, 4×4×4 k-mesh, further k-points of its own for the field's response): 9 s on 16 vCPUs (Intel Xeon).", "Together these used 17 vCPU-minutes."]}}